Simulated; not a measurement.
{"formula": "NdSmBr5", "space_group": "P2_1/m", "property": "band gap", "method": {"name": "HSE06, without phonons or spin–orbit coupling", "program": "our DFT code", "known_error": "We have no test on such magnets, and in our tests on 44 magnetic insulators of 3d metals HSE06 missed the measured gap by 0.7 eV on average."}, "notes": ["Whether the gap is direct is judged in the zone of the magnetic cell, which is twice as large as the crystal's primitive cell and folds its bands.", "Real 4f levels can lie within the gap, and absorb light below it.", "The remaining notes are on the crystal's structure and ground state.", "Nd and Sm are calculated as trivalent, with their 4f electrons held in the core, so those moments and levels are left out. Their PAW files are pslibrary's, regenerated with an added f projector that was set by agreement with VASP.", "r²SCAN+rVV10 can choose the wrong magnetic order, or give one to a crystal that really has none."], "caution": "The crystal's structure or ground state is in some doubt; see the notes after the results.", "structure": {"cell": {"a": 7.792, "b": 4.106, "c": 13.188, "beta": 89.36}, "sites": [["Nd", "2e", 0.0816, 0.25, 0.1607], ["Sm", "2e", 0.5783, 0.25, 0.6583], ["Br", "2e", 0.1509, 0.25, 0.9289], ["Br", "2e", 0.3098, 0.25, 0.4894], ["Br", "2e", 0.6624, 0.25, 0.2755], ["Br", "2e", 0.6446, 0.25, 0.8792], ["Br", "2e", 0.954, 0.25, 0.6759]], "relaxed_in": "r²SCAN+rVV10", "starting_structure": "a calculated one from the Alexandria database"}, "values": {"band_gap_eV": 0.91, "gap_type": "indirect", "least_direct_gap_eV": 1.08, "sizes_of_the_largest_moments_within_atomic_spheres_μB": {"Sm": 0.17, "Nd": 0.16}}, "ground_state": {"method": "r²SCAN+rVV10", "program": "our DFT code", "energy_above_hull_meV_per_atom": 0, "band_gap_eV": 0.58, "magnetic_order_without_4f_moments": "antiferromagnetic"}, "notes_on_the_results": {"notes": ["The remaining notes are on the crystal's structure and ground state.", "The crystal's strongest bonds, judged by their lengths, formed layers before its relaxation, and now form a three-dimensional network.", "Sm's empty 4f level may really lie below the conduction band, and narrow the gap. Sm is really divalent in salts such as its diiodide, but is held trivalent here. This crystal's salt-forming anions can't take three electrons from each Sm, so it may really hold Sm²⁺, with another gap, volume and energy, or lie above a mixture that does. Nd is really divalent in salts such as its diiodide, but is held trivalent here. This crystal's salt-forming anions can't take three electrons from each Nd, so it may really hold Nd²⁺, with another gap, volume and energy, or lie above a mixture that does."]}, "run_times": {"this_property": ["Our DFT code, HSE06 single point with band energies (28 atoms, 10 k-points, bands at 8 k-points, spin-polarised): 17 min on 32 vCPUs (Intel Xeon)."]}}